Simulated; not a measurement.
{"formula": "Cs2GeSe3", "space_group": "C2/m", "property": "refractive index and optical absorption", "method": {"name": "r²SCAN+rVV10 by independent particles, moved to HSE06's gap, without excitons, local fields, phonons or spin–orbit coupling", "program": "dft", "known_error": "In our tests on 54 crystals with direct gaps over 1.2 eV, it missed the refractive index measured below the gap by 3% on average, while Abbe numbers were about a quarter too high, and absorption near the edge was often only half the measured."}, "notes": ["The onsets share the error of HSE06's gap. In our tests on 150 semiconductors to which it gave 1 to 4 eV, HSE06 missed the measured gap by 0.3 eV on average, and was up to about 1 eV too narrow in ionic ones.", "Coordinates of k are in the reciprocal axes of the conventional cell.", "The remaining notes are on the crystal's structure and ground state.", "The gap in r²SCAN+rVV10 is typically 20 to 30% too narrow, by our tests."], "caution": "The crystal's structure or ground state is in some doubt; see the notes after the results.", "values": {"refractive_index_at_long_wavelengths": 2.08, "electronic_permittivity": 4.33, "refractive_index_at_589_nm": 2.19, "refractive_index_at_589_nm_by_polarisation": {"along b": 2.08, "at 14° from a": 2.22, "at 48° from c": 2.26}, "birefringence_at_long_wavelengths": 0.143, "birefringence_at_589_nm": 0.176, "abbe_number": 12, "onset_of_direct_absorption_at_1_per_μm_eV": 2.95, "onset_above_band_gap_eV": 0.28, "onset_of_direct_absorption_at_10_per_μm_eV": 3.45, "direct_absorption_at_589_nm_per_μm": 0, "efficiency_of_an_ideal_solar_cell_0.5_μm_thick_by_direct_absorption_percent": 5.0}, "structure": {"cell": {"a": 14.064, "b": 7.387, "c": 10.24, "beta": 123.51}, "sites": [["Cs", "4i", 0.0847, 0, 0.3615], ["Cs", "4i", 0.2992, 0, 0.1783], ["Ge", "4i", 0.3844, 0, 0.8168], ["Se", "4g", 0, 0.2584, 0], ["Se", "4i", 0.2052, 0, 0.7722], ["Se", "4i", 0.3941, 0, 0.6]], "relaxed_in": "r²SCAN+rVV10", "starting_structure": "a calculated one from the Open Quantum Materials Database"}, "ground_state": {"method": "r²SCAN+rVV10", "program": "dft", "energy_above_hull_meV_per_atom": 0, "magnetic_order": "none"}, "notes_on_the_results": {"notes": ["Every transition is moved up by 0.63 eV, which makes the least direct gap 2.79 eV, as in HSE06. The band gap in HSE06 is 2.67 eV, and without phonons nothing is absorbed between the two.", "The transition across r²SCAN+rVV10's least direct gap, at the zone-boundary point k = (1, 0, −0.5), is forbidden or nearly so: its Kane energy 2|p|²/m is under 0.01 eV. The first transition at that point whose mean Kane energy is 1 eV or more lies 2.30 eV higher.", "Some polarisation reaches 1 per μm at 2.89 eV, and at 2.97 eV all of them do, a spread of 0.08 eV. The first polarisation lies at 9° from c and the last at 10° from a, 58° apart.", "Up to 10 eV, the mean ε₂, smoothed by 0.1 eV, has peaks of 3.0 at 4.5 eV, 8.8 at 6.5 eV and 6.1 at 7.7 eV.", "Sunlight (AM1.5G) offers 4.3 mA/cm² above the band gap of 2.67 eV, of which a film 500 nm thick on a mirror, with no reflection at its front, absorbs 2.3 by direct transitions. With only the radiative loss of a perfect absorber with that gap, a film's efficiency would be 5.0%.", "The remaining notes are on the crystal's structure and ground state.", "The crystal's relaxation began in space group P-1 with 12 atoms in the primitive cell, and ended within 0.03 Å of the higher symmetry of space group C2/m.", "Learned potentials relaxed some other structures of this formula and put them higher, and DFT didn't calculate them, so one may still be lower."]}, "run_times": {"this_property": ["HSE06 single point with band energies (12 atoms, 3×3×3 k-mesh, bands at 8 k-points): 30 s on 32 vCPUs (Intel Xeon).", "r²SCAN+rVV10 single point with independent-particle optics (12 atoms, 48 k-points, 155 bands, k·p interpolation between the k-points): 35 s on 16 vCPUs (Intel Xeon).", "r²SCAN+rVV10 single point with independent-particle optics (12 atoms, 48 k-points, 1 k-point for the optics, 26 empty bands): 20 s on 16 vCPUs (Intel Xeon).", "Together these used 31 vCPU-minutes."]}}